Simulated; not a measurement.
{"formula": "CsPb2Cl5", "space_group": "I4/mcm", "property": "phonon spectrum", "method": {"name": "harmonic phonons by finite displacements in r²SCAN+rVV10", "program": "The DFT code for the forces and phonopy 4.13 for the interpolation, with our own scripts for the force constants and sums", "known_error": "In our tests of r²SCAN on insulators without moments, the highest optical frequency at Γ, without any longitudinal shift, was typically 1.3% from the measured one (91 crystals) and the entropy at 298 K 1.2% (62), with nine in ten within about 6 and 4%, but one soft polar mode was 30% too low."}, "notes": ["The force constants are from frozen waves at 4 distinct wavevectors, on a superlattice that is at least 16 Å across.", "The LO–TO splitting is from Born charges and ε∞ found by perturbation theory with r²SCAN.", "The optical frequencies at Γ are without the shift of the longitudinal modes.", "The sums over the modes are given whether or not the crystal survives to each temperature, and leave out anharmonicity and thermal expansion.", "An instability between the calculated wavevectors could be missed, as could a weak one to a uniform strain.", "The Debye temperature is that of a Debye spectrum with the same mean frequency, and can lie far from the usual one, which rests on the sound waves.", "The dispersion's lines are in the reciprocal axes of the conventional cell, and run from Γ up to the wave that doubles the primitive cell. A point with * is interpolated, which is least sure for the lowest branches, and can make a real mode imaginary. At ζ = 0 the longitudinal modes have their shift for that direction.", "Wavevectors q are in the reciprocal axes of the conventional cell.", "The vibrations are calculated without spin–orbit coupling, which can shift them with such heavy atoms.", "The remaining notes are on the crystal's structure and ground state.", "Without spin–orbit coupling, the gap in r²SCAN+rVV10 of a halide of Tl or Pb is typically about 10% too narrow.", "With spin–orbit coupling a gap in r²SCAN+rVV10 is usually too narrow, so it needn't be nearer the real one than the gap without."], "structure": {"cell": {"a": 8.083, "c": 14.506}, "sites": [["Cs", "4a", 0, 0, 0.25], ["Pb", "8h", 0.1651, 0.6651, 0], ["Cl", "4c", 0, 0, 0], ["Cl", "16l", 0.1537, 0.6537, 0.3725]], "relaxed_in": "r²SCAN+rVV10", "starting_structure": "a measured one from the Crystallography Open Database"}, "values": {"has_imaginary_modes": false, "highest_frequency_cm-1": 227, "optical_frequencies_at_gamma_cm-1": [32, 32, 40, 40, 40, 40, 53, 60, 60, 62, 62, 63, 73, 82, 85, 86, 86, 86, 97, 106, 106, 116, 116, 117, 119, 119, 120, 123, 124, 124, 133, 143, 148, 148, 160, 170, 170, 170, 170, 176, 200, 204, 206, 206, 220], "highest_longitudinal_frequency_at_gamma_cm-1": 221, "frequencies_at_zone_boundary_cm-1": {"q = (0, 0, 1)": [21, 21, 33, 39, 40, 41, 41, 49, 49, 51, 51, 61, 62, 69, 69, 72, 76, 76, 78, 79, 85, 100, 100, 104, 118, 120, 120, 120, 120, 122, 123, 123, 132, 139, 149, 149, 156, 157, 166, 166, 171, 171, 171, 204, 206, 206, 222, 225], "q = (1/2, 0, 1/2)": [26, 26, 34, 34, 37, 37, 44, 44, 54, 54, 55, 55, 58, 58, 68, 68, 80, 80, 93, 93, 97, 97, 100, 100, 110, 110, 118, 118, 122, 122, 132, 132, 142, 142, 150, 150, 161, 161, 167, 167, 174, 174, 195, 195, 203, 203, 216, 216], "q = (1/2, 1/2, 0)": [30, 32, 33, 36, 36, 36, 37, 45, 47, 48, 57, 58, 63, 69, 70, 72, 80, 80, 81, 89, 89, 96, 104, 106, 106, 115, 115, 121, 125, 127, 129, 136, 143, 145, 146, 158, 158, 164, 167, 171, 175, 178, 185, 187, 187, 194, 222, 227]}, "dispersion_cm-1": {"(ζ, 0, 0)": {"ζ = 0": [0, 0, 0, 32, 32, 40, 40, 40, 49, 53, 60, 62, 62, 63, 65, 73, 82, 85, 86, 86, 97, 105, 105, 114, 116, 117, 119, 119, 120, 123, 124, 124, 133, 143, 146, 148, 160, 166, 170, 170, 170, 176, 187, 200, 203, 206, 219, 220], "ζ = 1/2*": [25, 30, 33, 34, 37, 38, 42, 44, 49, 53, 54, 56, 60, 62, 66, 70, 77, 81, 92, 93, 94, 97, 102, 102, 109, 112, 118, 118, 123, 124, 130, 132, 142, 146, 148, 151, 160, 162, 165, 168, 171, 180, 187, 200, 202, 203, 213, 219], "ζ = 1": [21, 21, 33, 39, 40, 41, 41, 49, 49, 51, 51, 61, 62, 69, 69, 72, 76, 76, 78, 79, 85, 100, 100, 104, 118, 120, 120, 120, 120, 122, 123, 123, 132, 139, 149, 149, 156, 157, 166, 166, 171, 171, 171, 204, 206, 206, 222, 225]}, "(ζ, ζ, 0)": {"ζ = 0": [0, 0, 0, 32, 32, 40, 40, 40, 49, 53, 60, 62, 62, 63, 65, 73, 82, 85, 86, 86, 97, 105, 105, 114, 116, 117, 119, 119, 120, 123, 124, 124, 133, 143, 146, 148, 160, 166, 170, 170, 170, 176, 187, 200, 203, 206, 219, 220], "ζ = 1/4*": [19, 21, 32, 32, 38, 39, 40, 42, 49, 50, 53, 57, 57, 65, 69, 73, 81, 82, 85, 90, 92, 98, 105, 108, 110, 111, 119, 120, 123, 126, 128, 135, 136, 137, 154, 155, 156, 165, 166, 171, 173, 184, 187, 194, 196, 199, 220, 223], "ζ = 1/2": [30, 32, 33, 36, 36, 36, 37, 45, 47, 48, 57, 58, 63, 69, 70, 72, 80, 80, 81, 89, 89, 96, 104, 106, 106, 115, 115, 121, 125, 127, 129, 136, 143, 145, 146, 158, 158, 164, 167, 171, 175, 178, 185, 187, 187, 194, 222, 227]}, "(0, 0, ζ)": {"ζ = 0": [0, 0, 0, 32, 32, 40, 40, 40, 40, 53, 60, 60, 62, 62, 63, 78, 82, 85, 86, 86, 86, 97, 105, 105, 116, 116, 117, 119, 119, 120, 123, 124, 124, 143, 148, 148, 158, 160, 170, 170, 170, 170, 176, 203, 206, 206, 220, 221], "ζ = 1/2*": [16, 16, 22, 36, 36, 39, 40, 43, 43, 55, 55, 57, 62, 67, 67, 75, 80, 82, 82, 82, 85, 100, 102, 102, 117, 118, 118, 120, 120, 121, 123, 124, 128, 141, 148, 148, 157, 158, 168, 168, 171, 171, 174, 204, 206, 206, 221, 223], "ζ = 1": [21, 21, 33, 39, 40, 41, 41, 49, 49, 51, 51, 61, 62, 69, 69, 72, 76, 76, 78, 79, 85, 100, 100, 104, 118, 120, 120, 120, 120, 122, 123, 123, 132, 139, 149, 149, 156, 157, 166, 166, 171, 171, 171, 204, 206, 206, 222, 225]}}, "density_of_states": {"bin_width_cm-1": 20, "percent_of_modes": [1, 12, 13, 9, 10, 13, 10, 9, 10, 5, 5, 2]}, "mean_frequency_cm-1": 110, "mean_frequency_by_element_cm-1": {"Cs": 60, "Pb": 60, "Cl": 139}, "debye_temperature_of_the_mean_frequency_K": 210, "widest_gap_cm-1": 0, "zero_point_energy_meV_per_atom": 20.4, "vibrational_free_energy_meV_per_atom": {"50 K": 19, "100 K": 11, "200 K": -19, "298 K": -60, "600 K": -232, "1000 K": -519}, "vibrational_entropy_J_per_K_mol_atoms": {"50 K": 9.1, "100 K": 20.5, "200 K": 35.7, "298 K": 45.2, "600 K": 62.4, "1000 K": 75.1}, "isochoric_heat_capacity_J_per_K_mol_atoms": {"50 K": 12.6, "100 K": 19.8, "200 K": 23.4, "298 K": 24.2, "600 K": 24.8, "1000 K": 24.9}, "isochoric_specific_heat_at_298_K_J_per_g_K": 0.268, "mean_on_site_force_constant_N_per_m": {"Cs": 32, "Pb": 64, "Cl": 45}, "rms_displacement_along_one_axis_at_298_K_Å": {"Cs": 0.152, "Pb": 0.148, "Cl": 0.147}, "rms_displacement_along_one_axis_at_0_K_Å": {"Cs": 0.049, "Pb": 0.043, "Cl": 0.063}, "rms_displacement_by_axis_at_298_K_Å": {"Cs": {"c": 0.14, "perpendicular to c": 0.157}, "Pb": {"c": 0.17, "perpendicular to c": 0.136}, "Cl": {"c": 0.155, "perpendicular to c": 0.143}}}, "ground_state": {"method": "r²SCAN+rVV10", "program": "dft", "energy_above_hull_meV_per_atom": 0, "magnetic_order": "none"}, "notes_on_the_results": {"notes": ["The zone's boundary is listed only where a wave doubles the cell. The softest mode there has 89% of its kinetic energy on Pb and 11% on Cl, and moves the atoms mostly perpendicular to c. Pb moves furthest.", "The spectrum has no gap wider than 6 cm⁻¹."]}, "run_times": {"this_property": ["r²SCAN+rVV10 single point (16 atoms, 32 k-points): 20 s on 4 vCPUs (AMD EPYC).", "r²SCAN+rVV10 single point, 35 runs: from 8 s (16 atoms, 32 k-points) to 22 s (32 atoms, 16 k-points) on 16 vCPUs (AMD EPYC), summing to 9.5 min.", "r²SCAN DFPT permittivity and Born charges with their ground state (16 atoms, 3×3×3 k-mesh, further k-points of its own for the field's response): 16 s on 16 vCPUs (AMD EPYC).", "phonopy, phonon spectrum and thermal properties from given force constants (16 atoms): 3 s on 4 vCPUs (AMD EPYC).", "phonopy, phonon density of states from given force constants (16 atoms): 2 s on 4 vCPUs (AMD EPYC).", "phonopy, phonon dispersion from given force constants (16 atoms): 2 s on 4 vCPUs (AMD EPYC).", "Together these used 2.6 vCPU-hours."]}}